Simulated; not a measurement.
{"formula": "VW2Pt8", "space_group": "C2/m", "property": "magnetic ground state among collinear orders", "method": {"name": "r²SCAN", "program": "dft", "known_error": "On metals of V to Ni other than oxides and halides in our tests, it told rightly whether a magnet has a net moment or is an antiferromagnet in 82 of 96, made strong magnets' net moments 14% too large on average, and gave moments to 13 of 22 that have no magnetic order. Its competing phases and elements may have used any of our builds. Put on one zero, their energies agreed within 0.13 meV per atom in nine of ten, but about one magnetic run in fifty ended in another state."}, "notes": ["The moments are spins alone, and a site's is that within a sphere whose radius is about 0.4 of its atom's shortest bond.", "The values with spin–orbit coupling rest on a further run, with no atom moved and the spins started along c. All the others leave it out.", "Plain r²SCAN's moments in the antiferromagnetic metals that we tested were about right where the measured ones are large, but 1 to 2 μB too high where those are about 2 μB or less. Plain r²SCAN also gives moments, small or large, to many metals that have no magnetic order."], "caution": "Some of these results are doubtful; see the notes after them.", "structure": {"cell": {"a": 14.164, "b": 3.913, "c": 6.239, "beta": 105.82}, "sites": [["V", "2a", 0, 0, 0], ["W", "4i", 0.2761, 0, 0.3626], ["Pt", "4i", 0.0958, 0, 0.447], ["Pt", "4i", 0.1814, 0, 0.9156], ["Pt", "4i", 0.3614, 0, 0.8097], ["Pt", "4i", 0.4532, 0, 0.2663]], "relaxed_in": "r²SCAN", "starting_structure": "a calculated one from the Alexandria database"}, "values": {"magnetic_order": "antiferromagnetic", "kind_of_order_is_decided_in_this_method": true, "net_moment_μB_per_formula_unit": 0.0, "site_moments_μB": {"V": [1.49, -1.49], "W": [0.03, -0.03]}, "with_spin_orbit": {"sizes_of_spin_moments_μB": {"V": 1.47}}, "without_it_on_the_same_k_points": {"sizes_of_spin_moments_μB": {"V": 1.5}}, "list_of_orders": [{"order": "the ground state's order (spins opposed in none of the V–V pairs at 3.92 Å, all at 6.25 Å, none at 7.34 Å and all at 7.37 Å)", "energy_meV_per_magnetic_atom": -9.6}, {"order": "spins opposed in none of the V–V pairs at 3.92 Å, none at 6.25 Å, all at 7.34 Å and none at 7.37 Å", "energy_meV_per_magnetic_atom": -7.2}, {"order": "spins opposed in none of the V–V pairs at 3.92 Å, all at 6.25 Å, all at 7.34 Å and all at 7.37 Å", "energy_meV_per_magnetic_atom": -4.4}, {"order": "spins opposed in all of the V–V pairs at 3.92 Å, all at 6.25 Å, half at 7.34 Å and none at 7.37 Å", "energy_meV_per_magnetic_atom": -3.5}, {"order": "parallel spins", "energy_meV_per_magnetic_atom": 0}]}, "ground_state": {"method": "r²SCAN", "program": "dft", "energy_above_hull_meV_per_atom": 60}, "notes_on_the_results": {"notes": ["By their coarse meshes of k-points, the list's energies can be several meV off.", "Spins are parallel out to 3.91 Å, and opposed in all of the V–V pairs at 6.24 Å and in none at 7.35 Å. The spins form alternating (001) layers, 6.0 Å apart.", "This is the lowest state found from seven collinear starts. The list's distances and energies, per V, are from rougher runs with fewer k-points, on the structure relaxed from parallel spins. With the two compared states relaxed and with the full k-points, this state lies 10.9 meV per V below parallel spins. The list leaves out further states, from +2.5 up."]}}